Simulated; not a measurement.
{"formula": "RbRhPuS3", "space_group": "P2_1/m", "property": "relaxed structure and formation energy", "method": {"name": "r²SCAN+rVV10", "program": "dft", "known_error": "On compounds of Pa to Cm in our tests, with or without rVV10, it missed over 50 measured formation enthalpies by 0.07 to 0.08 eV per atom and 147 volumes by 2.2% on average."}, "notes": ["A learned potential took the relaxation's first steps, and DFT finished it. No distortion of lower symmetry was looked for, except any that an order of spins or orbitals brings, so the crystal may be unstable against one.", "The values with spin–orbit coupling rest on a further run, with no atom moved and the spins started along c. All the others leave it out. With Pa to Cm we haven't tested the coupling's effect on the formation energy against measurement, and it can differ much between functionals and between programs.", "The hull is built from a list of measured and predicted phases of these elements, in the same method. Most of those were relaxed by a learned potential and then loosely by DFT, which in a few left the potential's cell as it was.", "In our tests the cohesive energies of 22 transition metals missed by 0.4 eV per atom on average, and a compound carries its elements' errors in proportion.", "In our tests the cohesive energies of Th to Cm missed by up to 1 eV per atom.", "The density takes Pu's mass number as 244.", "The states at the Fermi level are averaged over about 0.1 eV.", "A label such as S1 counts that element's sites, in the structure's order.", "The formation energy is relative to bcc Rb, fcc Rh, distorted δ-Pu (not its usual form, antiferromagnetic in r²SCAN+rVV10, unlike the real metal) and orthorhombic S₈.", "Our list of phases has no other structure of this formula, so none was compared.", "A partly filled 5f shell has several states in r²SCAN, and a calculation can end in one that is up to 0.1 eV per atom above the lowest, with another gap and another ranking of the magnetic orders.", "The moments on plutonium are the spins alone, without the orbital moment, which opposes the spin and is usually as large or larger. The real moments on plutonium, and their order, may be quite different, or they may vanish. With five 5f electrons plutonium's real moment is about 1 μB at most, and with six it is zero, so a larger spin here doesn't mean a larger real moment.", "Plutonium has no stable isotope, so this crystal is radioactive.", "r²SCAN puts the filled 5f levels of plutonium too high and the empty ones too low, which can close a gap.", "r²SCAN+rVV10 can give a metal moments that are too large, or that the real one lacks, and can choose the wrong order."], "values": {"formation_energy_eV_per_atom": -1.376, "energy_above_hull_meV_per_atom": 120, "cohesive_energy_eV_per_atom": 4.64, "band_gap_eV": 0.0, "states_at_fermi_level_per_eV_per_atom": 0.58, "unenhanced_sommerfeld_coefficient_mJ_per_K2_per_mol_of_atoms": 1.37, "density_g_per_cm3": 5.6, "volume_Å3_per_atom": 26.14, "magnetic_order": "antiferromagnetic", "kind_of_order_is_decided_in_this_method": true, "net_moment_μB_per_formula_unit": 0.0, "formation_energy_with_spin_orbit_eV_per_atom": -1.38, "band_gap_with_spin_orbit_eV": 0.0, "states_at_fermi_level_with_spin_orbit_per_eV_per_atom": 0.58, "dimensions_of_bonding": 3, "is_polar": false, "nearest_neighbours_Å": {"Rh–S": 2.3, "Pu–S": 2.69, "Rb–S": 3.33}, "neighbours": {"Rb": "7 S at 3.33 to 3.46 Å", "Rh": "4 S (1 at 2.30, 2 at 2.34 and 1 at 2.40 Å), 2 Rh at 2.72 Å and 2 Pu at 3.35 Å [RhS₄ tetrahedron, angles 105 to 119°]", "Pu": "6 S at 2.69 to 2.78 Å and 2 Rh at 3.35 Å [PuS₆ octahedron, angles 85 to 97°]", "S1": "1 Rh at 2.40 Å, 2 Pu at 2.69 Å and 3 Rb (1 at 3.38 and 2 at 3.40 Å)", "S2": "3 Pu (1 at 2.74 and 2 at 2.78 Å) and 2 Rb at 3.33 Å", "S3": "3 Rh (1 at 2.30 and 2 at 2.34 Å), 1 Pu at 2.73 Å and 2 Rb at 3.46 Å"}, "shortest_distances_of_other_pairs_Å": {"Rb–Rh": 3.7}, "lowest_mixture_of_other_formulas": [{"formula": "RbPuS2", "space_group": "R-3m", "share_of_atoms": 0.667, "formation_energy_eV_per_atom": -1.953, "structure_is_by_analogy": true}, {"formula": "Rh17S15", "space_group": "Pm-3m", "share_of_atoms": 0.232, "formation_energy_eV_per_atom": -0.563, "structure_is_from": "the Materials Project"}, {"formula": "Rh3S4", "space_group": "C2/m", "share_of_atoms": 0.101, "formation_energy_eV_per_atom": -0.633, "structure_is_from": "the Materials Project"}], "energy_above_that_mixture_meV_per_atom": 120}, "structure": {"cell": {"a": 8.825, "b": 4.039, "c": 9.251, "beta": 107.95}, "sites": [["Rb", "2e", 0.2004, 0.25, 0.2409], ["Rh", "2e", 0.08, 0.25, 0.5905], ["Pu", "2e", 0.6762, 0.25, 0.1513], ["S", "2e", 0.1257, 0.25, 0.8604], ["S", "2e", 0.5382, 0.25, 0.8429], ["S", "2e", 0.8117, 0.25, 0.4592]], "relaxed_in": "r²SCAN+rVV10", "before_relaxation": {"source": "a calculated one from the Alexandria database", "space_group": "P2_1/m", "cell": {"a": 8.934, "b": 4.01, "c": 9.447, "beta": 108.7}, "sites": [["Rb", "2e", 0.2015, 0.25, 0.2386], ["Rh", "2e", 0.0816, 0.25, 0.5921], ["Pu", "2e", 0.674, 0.25, 0.1522], ["S", "2e", 0.131, 0.25, 0.8585], ["S", "2e", 0.5368, 0.25, 0.8492], ["S", "2e", 0.8066, 0.25, 0.4534]]}}, "notes_on_the_results": {"notes": ["Through its 4 S, Rh shares edges with 2 Rh and 2 Pu, and corners with 2 Rh (Rh–S–Rh 119°) and 1 Pu. Through its 6 S, Pu shares edges with 2 Rh and 4 Pu, and a corner with 1 Rh. That count leaves out Rb."]}, "run_times": {"relaxation_and_ground_state": ["The learned potential PET-OMat, first guess at the structure, which DFT may not use (12 atoms): 8 s on 4 vCPUs (Intel Xeon).", "r²SCAN+rVV10 single point (12 atoms, 36 k-points, spin-polarised): 73 s on 4 vCPUs (AMD EPYC).", "r²SCAN+rVV10 single point, 17 runs (spin-polarised): from 27 s (12 atoms, 120 k-points, light settings) to 10 min (12 atoms, 288 k-points) on 16 vCPUs (Intel Xeon), summing to 39 min.", "r²SCAN+rVV10 relaxation, 6 runs (spin-polarised): from 3.1 min (12 atoms, 288 k-points, 4 steps) to 33 min (24 atoms, 144 k-points, 5 steps) on 16 vCPUs, summing to 62 min.", "r²SCAN+rVV10 single point with band energies (24 atoms, 144 k-points, bands at 131 k-points, spin-polarised): 6.2 min on 16 vCPUs (Intel Xeon).", "r²SCAN+rVV10 single point with density of states (24 atoms, 42 k-points, 336-point k-mesh for the density of states, spin-polarised): 4.3 min on 16 vCPUs (Intel Xeon).", "r²SCAN+rVV10+SOC single point with density of states (24 atoms, 42 k-points, 336-point k-mesh for the density of states): 37 min on 16 vCPUs (Intel Xeon).", "Together these used 39 vCPU-hours."]}}